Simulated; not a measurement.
{"formula": "Sr2EuNbO6", "space_group": "P2_1/c", "property": "Bader charges", "method": {"name": "r²SCAN, with Bader's analysis of the density", "program": "our DFT code", "known_error": "In our tests on over 100 crystals, our DFT code's and VASP's mean charges of an element differed by 0.01 e in the median, and by about 0.3 e at most, in perchlorates, where our DFT code's match a calculation with all the electrons."}, "notes": ["A Bader charge is not an oxidation state: in a salt it's usually smaller, and in an alloy it also counts how the atoms share the space.", "Our own script averages the atoms' charges, and gives any maximum of the density on a bond between two like atoms of a non-metal or metalloid to those atoms.", "The remaining notes are on the crystal's structure and ground state.", "r²SCAN puts Eu's filled 4f levels too high, which narrows the gap of a compound of divalent Eu or closes it, and its volume can be 5% too small. It also binds trivalent Eu too weakly, by about 0.6 eV for each Eu atom beyond its usual error, in our test against measurement.", "Beside the open 4f shell of trivalent Ce, Eu or Yb, the gap in r²SCAN usually opens at the 4f levels, and was 4 to 8 times too narrow in our tests on five oxides.", "r²SCAN can choose the wrong magnetic order, or give one to a crystal that really has none."], "caution": "The crystal's structure or ground state is in some doubt; see the notes after the results.", "structure": {"cell": {"a": 5.849, "b": 5.944, "c": 10.121, "beta": 124.96}, "sites": [["Sr", "4e", 0.2595, 0.041, 0.7491], ["Eu", "2a", 0, 0, 0], ["Nb", "2d", 0.5, 0, 0.5], ["O", "4e", 0.1793, 0.0329, 0.2686], ["O", "4e", 0.271, 0.6932, 0.0436], ["O", "4e", 0.3639, 0.2271, 0.0526]], "relaxed_in": "r²SCAN", "starting_structure": "a guess, made by putting other elements into another crystal's structure, and relaxing or resizing it with learned potentials"}, "values": {"mean_charges_e": {"Sr": 1.62, "Eu": 2.05, "Nb": 2.86, "O": -1.36}, "mean_basin_volumes_Å3": {"Sr": 16.7, "Eu": 14.7, "Nb": 8.9, "O": 14.5}}, "ground_state": {"method": "r²SCAN", "program": "our DFT code", "energy_above_hull_meV_per_atom": 0, "magnetic_order": "ferromagnetic", "kind_of_order_is_decided_in_this_method": false}, "notes_on_the_results": {"notes": ["The remaining notes are on the crystal's structure and ground state.", "Learned potentials relaxed some other structures of this formula and put them higher, and DFT didn't calculate them, so one may still be lower.", "Its Eu has a moment of about 6 μB, which marks it as trivalent, or nearly so. The real trivalent ion has no moment in its ground state, since its orbital moment, which is left out here, cancels its spin. r²SCAN also puts its one empty majority-spin 4f level at or just above the Fermi level, which closes any real gap or makes it far too narrow.", "The magnetic order is undecided, since the lowest states are too close to rank with confidence.", "The gap depends on the order: in r²SCAN and on the same k-points, another state, with opposed spins and no net moment, has a gap that is 0.10 eV wider."]}, "run_times": {"this_property": ["Our DFT code, r²SCAN single point with Bader charges (20 atoms, 140 k-points, spin-polarised): 2.4 min on 16 vCPUs (Intel Xeon)."]}}